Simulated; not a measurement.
{"formula": "Sc4MgCu5", "space_group": "P4/mmm", "property": "relaxed structure and formation energy", "method": {"name": "r²SCAN", "program": "dft", "known_error": "On alloys and other crystals with few anions or none in our tests, it missed measured formation enthalpies by 0.05 eV per atom and volumes by 1.5% on average. Its competing phases and elements may have used any of our builds. Put on one zero, their energies agreed within 0.13 meV per atom in nine of ten, but about one magnetic run in fifty ended in another state."}, "notes": ["A learned potential took the relaxation's first steps, and DFT finished it. No distortion of lower symmetry was looked for, except any that an order of spins or orbitals brings, so the crystal may be unstable against one.", "The hull is built from a list of measured and predicted phases of these elements, in the same method. Most of those were relaxed by a learned potential and then loosely by DFT, which in a few left the potential's cell as it was.", "In our tests the cohesive energies of 22 transition metals missed by 0.4 eV per atom on average, and a compound carries its elements' errors in proportion.", "The states at the Fermi level are averaged over about 0.1 eV.", "A label such as Sc1 counts that element's sites, in the structure's order.", "The formation energy is relative to hcp Sc (ferromagnetic in r²SCAN, unlike the real metal; the moments lower that metal by about 40 meV per Sc atom), hcp Mg and fcc Cu.", "Our list of phases has no other structure of this formula, so none was compared."], "values": {"formation_energy_eV_per_atom": -0.226, "energy_above_hull_meV_per_atom": 20, "cohesive_energy_eV_per_atom": 3.96, "band_gap_eV": 0.0, "states_at_fermi_level_per_eV_per_atom": 0.62, "unenhanced_sommerfeld_coefficient_mJ_per_K2_per_mol_of_atoms": 1.45, "density_g_per_cm3": 5.2, "volume_Å3_per_atom": 16.67, "magnetic_order": "none", "dimensions_of_bonding": 3, "is_polar": false, "nearest_neighbours_Å": {"Mg–Cu": 2.77, "Sc–Cu": 2.77}, "neighbours": {"Sc1": "8 Cu (4 at 2.77 and 4 at 2.79 Å), 1 Mg at 3.17 Å and 5 Sc (4 at 3.22 and 1 at 3.25 Å)", "Sc2": "8 Cu at 2.80 Å and 6 Sc (4 at 3.22 and 2 at 3.25 Å)", "Mg": "8 Cu at 2.77 Å, 2 Sc at 3.17 Å and 4 Mg at 3.22 Å", "Cu1": "8 Sc at 2.80 Å and 6 Cu (4 at 3.22 and 2 at 3.26 Å)", "Cu2": "4 Sc at 2.77 Å, 4 Mg at 2.77 Å and 6 Cu (1 at 3.17, 1 at 3.19 and 4 at 3.22 Å)", "Cu3": "8 Sc (4 at 2.79 and 4 at 2.80 Å) and 6 Cu (1 at 3.19, 4 at 3.22 and 1 at 3.26 Å)"}, "lowest_mixture_of_other_formulas": [{"formula": "ScCu", "space_group": "Pm-3m", "share_of_atoms": 0.467, "formation_energy_eV_per_atom": -0.27, "structure_is_from": "the Materials Project"}, {"formula": "Sc2MgCu2", "space_group": "P4/mbm", "share_of_atoms": 0.333, "formation_energy_eV_per_atom": -0.224, "structure_is_by_analogy": true}, {"formula": "ScMgCu4", "space_group": "F-43m", "share_of_atoms": 0.2, "formation_energy_eV_per_atom": -0.226, "structure_is_by_analogy": true}], "energy_above_that_mixture_meV_per_atom": 20}, "structure": {"cell": {"a": 3.22, "c": 16.078}, "sites": [["Sc", "2g", 0, 0, 0.1969], ["Sc", "2g", 0, 0, 0.3988], ["Mg", "1a", 0, 0, 0], ["Cu", "1d", 0.5, 0.5, 0.5], ["Cu", "2h", 0.5, 0.5, 0.0985], ["Cu", "2h", 0.5, 0.5, 0.297]], "relaxed_in": "r²SCAN", "before_relaxation": {"source": "a calculated one from the Alexandria database", "space_group": "P4/mmm", "cell": {"a": 3.231, "c": 16.32}, "sites": [["Sc", "2g", 0, 0, 0.1962], ["Sc", "2g", 0, 0, 0.3987], ["Mg", "1a", 0, 0, 0], ["Cu", "1d", 0.5, 0.5, 0.5], ["Cu", "2h", 0.5, 0.5, 0.0987], ["Cu", "2h", 0.5, 0.5, 0.297]]}}, "notes_on_the_results": {"notes": ["The relaxed crystal is itself among the listed phases, one from Alexandria.", "No lower state came from starting with parallel or opposed spins."]}, "run_times": {"relaxation_and_ground_state": ["The learned potential PET-MAD, first guess at the structure, which DFT may not use (10 atoms): 11 s on 4 vCPUs (AMD EPYC).", "r²SCAN single point, 9 runs (10 atoms): from 11 s (50 k-points, spin-polarised) to 22 s (256 k-points, spin-polarised, light settings) on 4 vCPUs (AMD EPYC), summing to 2.2 min.", "r²SCAN single point, 2 runs (20 atoms, 128 k-points, spin-polarised, light settings): 11 to 16 s each on 16 vCPUs (AMD EPYC).", "r²SCAN relaxation (10 atoms, 256 k-points, 5 steps): 9 s on 16 vCPUs (AMD EPYC).", "r²SCAN single point with band energies (10 atoms, 288 k-points, bands at 145 k-points): 10 s on 16 vCPUs (AMD EPYC).", "Together these used 22 vCPU-minutes."]}}